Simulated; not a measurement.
{"film": "amorphous In–Ga–Zn oxide (In:Ga:Zn = 1:1:2)", "defect": "one added F", "series": "Added F atoms in amorphous In–Ga–Zn oxide (In:Ga:Zn = 1:1:2), from site to site", "method": "Plane-wave PAW DFT in our DFT code, at the one k-point (¼, ¼, ¼) and at the film's own fixed lattice. r²SCAN found the structures, with the middle of a smooth cutoff at 330 eV in the searches and then at 540 eV. HSE06, DD-PBE0 and HISS are single points at those structures, at 510 eV. DD-PBE0 has 1/ε∞ = 0.28 of exact exchange, by the film's calculated ε∞, and HISS is a double range-separated hybrid. An even number of electrons was relaxed without spin, and then tested for a lower magnetic state in r²SCAN, but not in the hybrids. \"HSE06, relaxed\" is no single point, but has each structure converged again in HSE06. At each charge DFT relaxed starting structures about the site. Where a first round of those gave a form of the wanted sort, with an even number of electrons, a learned potential proposed more. The lowest form of that sort was taken, which needn't be the lowest in the cell. Where hops were searched, it then settled, step by step, into any lower minimum that it reaches with its charge kept, either over less than 0.2 eV or, if that minimum is no hop away, by a way no higher than its lowest hop. The film wasn't annealed about it. Only the ion F⁻ was searched, between the film's atoms or in the place of an O that it pushes out. The first starts lay within about 3.5 Å of the chosen O, and were followed wherever they relaxed to. A formation energy has the Fermi level at the same method's conduction edge, counts F from ½F₂ at rest, and has Kumagai and Oba's correction for a charge's images. The edges are from a 2×2×2 mesh through Γ. Electrons that spread over more than a quarter of the atoms are the band's, and give no value. Atoms' charges and spins, lengths and harmonic wavenumbers are r²SCAN's, the last with all but the defect's own atoms held. A free energy adds the ideal gases, those atoms' modes and an O₂'s spin states, less the chosen O's three modes for each O of the film that those atoms include or replace, and no other change in the film's vibrations or edges. To see whether the glass itself had relaxed, each of r²SCAN's forms was undone and relaxed, which can miss a gain. A form one hop away wasn't, and may include one. It's the end of a hop that was recorded, and others may end lower. In, Ga and Zn count as bonded to O, F or N within 2.65, 2.35 and 2.5 Å, and to Cl within 0.35 more. Two anions are bonded within 2.1 Å, or 2.3 with Cl. A metal's count of O leaves out an added O₂. Its bond to O is broken or made if it passes that length by 0.15 Å on both sides. Coordinates are in Å from the middle of the defect's anions, or from the O that has most of a lone hole, as are a form's distances to the chosen site and to other forms. The film's change leaves out any atom that is added or taken out, with its bonds.", "film's_making": "The film is modelled by 8 cubic, periodic and stoichiometric cells of 162 atoms, with no surface and no hydrogen of their own. A learned potential cooled each from a melt, at 30 K/ps from 1,900 to 700 K, at no pressure. Most compositions were cooled more slowly, but those like this one then tend to crystallise. r²SCAN relaxed the cells to zero pressure, though a cube keeps a shear stress of about 1 GPa, and aged them: it put a vacancy (neutral, and +2) or a proton at each O, or a hydride beside each metal atom, relaxed, undid that and relaxed again, and kept any form that was over 0.04 eV lower with no O–O or metal–metal bond. A wider search can still find lower ones. A sputtered or ALD film isn't made so, and its structure may differ.", "known_errors": "At 30 sites of ten such defects in three compositions, r²SCAN's search was repeated with up to twice the starts and other random shakes. Of their 55 forms, 51 kept their energy within 0.05 eV. The other four differed by 0.3 to 0.5 eV (20 to 35% of r²SCAN's mean gap), two each way, so a search can miss a lower form. In cells four times as large, relaxed again in r²SCAN at the lower cutoff and with no new search, 55 formation energies moved by 0.13 eV, and 39 levels by 0.12 (root mean squares; both about 9% of that gap). Those of charged added O, of two holes and of two trapped electrons moved by up to 0.5. At the same structures, 16 r²SCAN levels differed in VASP by 0.04 eV, and 47 formation energies by 0.08 (root mean squares; 3 and 6% of that gap).", "lab_check": "No energy or level of this defect in an amorphous film was compared with a measurement, so those and their trends with composition are unchecked. In crystals, the enthalpies of making ZnF₂ and GaF₃ from their metals' oxides and F₂, with O₂ given off, were compared with measured ones, at 298 K and with r²SCAN's harmonic modes. HSE06's were 2.5% off (0.05 eV for each F; a root mean square), within our bar of 0.2 eV, r²SCAN's and DD-PBE0's 3%, and HISS's 6%. HSE06's gap of amorphous InGaZnO₄ is 21% under measured ones, and DD-PBE0's and HISS's are 8 to 9% over.", "cell": {"atoms": "In18 Ga18 Zn36 O90", "side_Å": 12.91, "film's_density_g/cm³": 5.67}, "site": "cell 7, site 108, an O that was chosen at random, apart from its cell's others", "cell's_gap_eV": {"r²SCAN": 1.4, "HSE06": 2.58, "DD-PBE0": 3.57, "HISS": 3.47, "HSE06, relaxed": 2.64}, "calculated_static_permittivity_in_the_correction": 11.5, "charges": [{"charge": "−1", "starting_structures": "54", "it_is": "a fluoride ion", "its_anions": [{"atom": "F", "its_metals_(and_how_many_O_each_has)": "In at 2.14 Å (5 O), In at 2.17 Å (5 O)", "Bader_charge_e": -0.79}], "from_the_chosen_site_Å": 6.07, "film's_change": {"furthest_move": "O by 0.61 Å", "move_over_0.5_Å": "1 O"}, "atoms_within_3.5_Å_xyz": "F 0.00 0.00 0.00; In -1.90 -0.74 -0.66; In -0.20 1.98 0.87; O -1.87 1.57 -0.81; O 1.90 1.56 1.05; O 0.65 -1.19 2.44; Zn 2.21 1.46 -0.92; O 0.67 -2.74 -0.33; O -0.83 -1.25 -2.46; Zn 2.34 -0.21 1.78; O 2.45 -0.35 -1.64; O -1.40 1.10 2.38; O -2.15 -1.55 1.41; Zn 0.94 -0.52 -2.84; Ga -1.10 -0.74 2.73; O 0.43 3.03 -1.05; Ga -0.86 2.29 -2.18; Zn 2.35 -2.16 -0.87; Zn 0.43 -3.00 1.48", "its_own_atoms'_wavenumbers_cm⁻¹": [380, 342, 171], "formation_energy_eV": {"r²SCAN": -3.45, "HSE06": -3.44, "DD-PBE0": -3.92, "HISS": -4.13, "HSE06, relaxed": -3.46}, "of_which_the_images'_correction_in_r²SCAN_eV": 0.14, "to_add_for_a_free_energy_eV": {"against": "1 bar of F₂", "100 °C": 0.33, "250 °C": 0.45}}], "note_on_the_runs": "A run of rough relaxations has up to four, with the time of all and the steps of the longest.", "run_times": ["rough r²SCAN relaxations of a search, in our DFT code, 16 runs (162 to 163 atoms): 83 to 1,528 s each on 4 vCPUs (AMD EPYC, Intel Xeon).", "relaxations with a learned potential, and not DFT (163 atoms): 7 s on one shared H100.", "r²SCAN relaxation and single point, in our DFT code (163 atoms): 772 s on 8 vCPUs (Intel Xeon).", "single points in HSE06, DD-PBE0, HISS, with the search for lower states, in our DFT code (163 atoms): 55 s on one H100.", "HSE06 relaxation and single point, in our DFT code (163 atoms): 22 s on one H100.", "r²SCAN force constants by finite differences, in our DFT code, 2 runs (162 to 163 atoms): 149 to 384 s each on 8 vCPUs (AMD EPYC, Intel Xeon).", "the molecule F₂ in each method, with its modes, in our DFT code (2 atoms): 385 s on 8 vCPUs (Intel Xeon).", "rough r²SCAN relaxations of a search, in our DFT code (162 atoms): 50 s on 8 vCPUs (AMD EPYC).", "r²SCAN relaxation and single point, in our DFT code (162 atoms): 19 s on one H200.", "single points in HSE06, DD-PBE0, HISS, with the search for lower states, in our DFT code (162 atoms): 43 s on one H200.", "HSE06 relaxation and single point, in our DFT code (162 atoms): 20 s on one H200.", "single points in r²SCAN, HSE06, DD-PBE0, HISS, with the search for lower states, in our DFT code (162 atoms): 115 s on one H200.", "single points in HSE06, with the search for lower states, in our DFT code (162 atoms): 37 s on one H200."]}